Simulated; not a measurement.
{"formula": "Ni5RuPt6", "space_group": "Immm", "property": "magnetic ground state among collinear orders", "method": {"name": "r²SCAN", "program": "dft", "known_error": "On metals of V to Ni other than oxides and halides in our tests, it told rightly whether a magnet has a net moment or is an antiferromagnet in 82 of 96, made strong magnets' net moments 14% too large on average, and gave moments to 13 of 22 that have no magnetic order. Its competing phases and elements may have used any of our builds. Put on one zero, their energies agreed within 0.13 meV per atom in nine of ten, but about one magnetic run in fifty ended in another state."}, "notes": ["The moments are spins alone, and a site's is that within a sphere whose radius is about 0.4 of its atom's shortest bond.", "A label such as Ni1 counts that element's sites, in the structure's order.", "The values with spin–orbit coupling rest on a further run, with no atom moved and the spins started along c. All the others leave it out.", "Moments that are too large can reverse the polarisation's sign, as they do in iron.", "In our tests r²SCAN made most magnetic metals' net moments too large, a few by over half. A weak moment can be several times too large, and even a large one may not be real.", "The magnetic orders were compared without spin–orbit coupling, which is strong on Ru, and can change which is lowest."], "caution": "Some of these results are doubtful; see the notes after them.", "structure": {"cell": {"a": 3.825, "b": 7.307, "c": 11.513}, "sites": [["Ni", "2a", 0, 0, 0], ["Ni", "4i", 0, 0, 0.3383], ["Ni", "4j", 0.5, 0, 0.1682], ["Ru", "2d", 0.5, 0, 0.5], ["Pt", "4h", 0, 0.2578, 0.5], ["Pt", "8l", 0, 0.2448, 0.1681]], "relaxed_in": "r²SCAN", "starting_structure": "a calculated one from the Alexandria database"}, "values": {"magnetic_order": "ferromagnetic", "kind_of_order_is_decided_in_this_method": true, "net_moment_μB_per_formula_unit": 7.97, "magnetisation_T": 0.58, "site_moments_μB": {"Ni1": 0.84, "Ni2": 0.91, "Ni3": 0.99, "Ru": 1.51, "Pt1": 0.36, "Pt2": 0.37}, "spin_polarisation_at_fermi_level_percent": -37, "with_spin_orbit": {"sizes_of_spin_moments_μB": {"Ni": {"from": 0.78, "to": 0.95}, "Ru": 1.43, "Pt": 0.34}, "net_spin_moment_μB_per_formula_unit": 7.52}, "without_it_on_the_same_k_points": {"sizes_of_spin_moments_μB": {"Ni": {"from": 0.82, "to": 0.98}, "Ru": 1.51, "Pt": 0.36}, "net_spin_moment_μB_per_formula_unit": 7.89}, "list_of_orders": [{"order": "parallel spins", "energy_meV_per_magnetic_atom": 0}, {"order": "spins opposed in all of the Ni1–Ni3 pairs at 2.72 Å, none of the Ni2–Ni3 pairs at 2.74 Å and all of the Ni1–Ru pairs at 3.66 Å", "energy_meV_per_magnetic_atom": 11.4}, {"order": "spins opposed in none of the Ni1–Ni3 pairs at 2.72 Å, all of the Ni2–Ni3 pairs at 2.74 Å and none of the Ni1–Ru pairs at 3.66 Å", "energy_meV_per_magnetic_atom": 41}]}, "ground_state": {"method": "r²SCAN", "program": "dft", "energy_above_hull_meV_per_atom": 31}, "notes_on_the_results": {"notes": ["By their coarse meshes of k-points, the list's energies can be several meV off.", "The polarisation is averaged over about 0.1 eV, and is negative since it favours the minority spin.", "This is the lowest state found from 30 collinear starts. The list's distances and energies, per Ni or Ru atom, are from rougher runs with fewer k-points, on the structure relaxed from parallel spins. With the two compared states relaxed and with the full k-points, the best other state lies 9.8 meV per Ni or Ru atom higher. The list leaves out further states, from +42 up."]}}